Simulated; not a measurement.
{"formula": "Ca2Pd5Au4", "space_group": "Fmmm", "property": "relaxed structure and formation energy", "method": {"name": "r²SCAN", "program": "dft", "known_error": "On alloys and other crystals with few anions or none in our tests, it missed measured formation enthalpies by 0.05 eV per atom and volumes by 1.5% on average. Its competing phases and elements may have used any of our builds. Put on one zero, their energies agreed within 0.13 meV per atom in nine of ten, but about one magnetic run in fifty ended in another state."}, "notes": ["A learned potential took the relaxation's first steps, and DFT finished it. No distortion of lower symmetry was looked for, except any that an order of spins or orbitals brings, so the crystal may be unstable against one.", "The values with spin–orbit coupling rest on a further run, with no atom moved. All the others leave it out.", "The hull is built from a list of measured and predicted phases of these elements, in the same method. Most of those were relaxed by a learned potential and then loosely by DFT, which in a few left the potential's cell as it was.", "In our tests the cohesive energies of 22 transition metals missed by 0.4 eV per atom on average, and a compound carries its elements' errors in proportion.", "The states at the Fermi level are averaged over about 0.1 eV.", "A label such as Pd1 counts that element's sites, in the structure's order.", "The formation energy is relative to fcc Ca, fcc Pd (ferromagnetic in r²SCAN, unlike the real metal; the moments lower that metal by about 10 meV per Pd atom) and fcc Au.", "Our list of phases has no other structure of this formula, so none was compared."], "structure": {"cell": {"a": 5.463, "b": 9.123, "c": 17.69}, "sites": [["Ca", "8i", 0, 0, 0.374], ["Pd", "4a", 0, 0, 0], ["Pd", "8e", 0.25, 0.25, 0], ["Pd", "8f", 0.25, 0.25, 0.25], ["Au", "16m", 0, 0.1629, 0.1282]], "relaxed_in": "r²SCAN", "before_relaxation": {"source": "a calculated one from the Alexandria database", "space_group": "Fmmm", "cell": {"a": 5.516, "b": 9.207, "c": 17.896}, "sites": [["Ca", "8i", 0, 0, 0.3768], ["Pd", "4a", 0, 0, 0], ["Pd", "8e", 0.25, 0.25, 0], ["Pd", "8f", 0.25, 0.25, 0.25], ["Au", "16m", 0, 0.1629, 0.1283]]}}, "values": {"formation_energy_eV_per_atom": -0.424, "energy_above_hull_meV_per_atom": 96, "cohesive_energy_eV_per_atom": 3.91, "band_gap_eV": 0.0, "states_at_fermi_level_per_eV_per_atom": 0.41, "unenhanced_sommerfeld_coefficient_mJ_per_K2_per_mol_of_atoms": 0.96, "density_g_per_cm3": 10.55, "volume_Å3_per_atom": 20.04, "magnetic_order": "none", "formation_energy_with_spin_orbit_eV_per_atom": -0.425, "band_gap_with_spin_orbit_eV": 0.0, "states_at_fermi_level_with_spin_orbit_per_eV_per_atom": 0.43, "dimensions_of_bonding": 3, "is_polar": false, "nearest_neighbours_Å": {"Pd–Pd": 2.66, "Pd–Au": 2.67, "Ca–Au": 3.08}, "neighbours": {"Ca": "6 Au (2 at 3.08 and 4 at 3.11 Å) and 10 Pd (4 at 3.45, 4 at 3.47 and 2 at 3.53 Å)", "Pd1": "4 Pd at 2.66 Å, 4 Au at 2.71 Å and 4 Ca at 3.53 Å [distorted icosahedron]", "Pd2": "4 Pd (2 at 2.66 and 2 at 2.73 Å), 4 Au at 2.76 Å and 4 Ca at 3.47 Å [distorted icosahedron]", "Pd3": "4 Au at 2.67 Å, 2 Pd at 2.73 Å and 4 Ca at 3.45 Å", "Au": "5 Pd (2 at 2.67, 1 at 2.71 and 2 at 2.76 Å), 3 Au (1 at 2.97 and 2 at 3.16 Å) and 3 Ca (1 at 3.08 and 2 at 3.11 Å)"}, "lowest_mixture_of_other_formulas": [{"formula": "CaPd3Au2", "space_group": "P6/mmm", "share_of_atoms": 0.727, "formation_energy_eV_per_atom": -0.481, "structure_is_from": "Alexandria"}, {"formula": "Ca2Pd3Au4", "space_group": "Fmmm", "share_of_atoms": 0.273, "formation_energy_eV_per_atom": -0.624, "structure_is_from": "Alexandria"}], "energy_above_that_mixture_meV_per_atom": 96}, "notes_on_the_results": {"notes": ["No lower state came from starting with parallel spins."]}, "run_times": {"relaxation_and_ground_state": ["The learned potential PET-MAD, first guess at the structure, which DFT may not use (11 atoms): 17 s on 4 vCPUs (AMD EPYC).", "r²SCAN single point, 5 runs (11 atoms): from 21 s (189 k-points, light settings) to 39 s (384 k-points) on 4 vCPUs (Intel Xeon), summing to 2.6 min.", "r²SCAN relaxation, 2 runs (11 atoms, 4 steps): 15 s (384 k-points) and 16 s (189 k-points) on 16 vCPUs (Intel Xeon).", "r²SCAN single point with band energies (11 atoms, 240 k-points, bands at 176 k-points): 16 s on 16 vCPUs (Intel Xeon).", "r²SCAN single point with density of states (11 atoms, 96 k-points, 768-point k-mesh for the density of states): 23 s on 16 vCPUs (Intel Xeon).", "r²SCAN+SOC single point with density of states (11 atoms, 96 k-points, 768-point k-mesh for the density of states): 75 s on 16 vCPUs (Intel Xeon).", "Together these used 50 vCPU-minutes."]}}